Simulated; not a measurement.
{"formula": "RbZnAlAs2", "space_group": "Cmme", "property": "orbital make-up of the electronic states", "method": {"name": "r²SCAN+rVV10, with Löwdin's projections of the states", "program": "our DFT code", "known_error": "In our tests on 61 crystals, our DFT code and VASP agreed within 0.05 eV on a centre and 1 point on a share nine times in ten, but another choice of orbitals often changes a share by 10 to 60% of itself, and typically moves a centre by 0.1 eV, or by 0.3 for an early metal's d and 0.7 for a metal's p."}, "notes": ["Our DFT code projects the states on free atoms' orbitals, made orthogonal by Löwdin's method, and our own script averages over energy, so counts and shares are approximate.", "A shell's centre is the mean energy of the middle 80% of its filled states, over all its element's atoms, and its marks are the means around their 10% and 90% points. Its count includes its share of the bonds, so a formally empty shell has one too.", "In our tests against measurement (in arXiv:1505.05245 and arXiv:2007.11150), r²SCAN put the d states of Zn and Cd 1.6 to 3.2 eV too high.", "Energies are from the valence-band top, and states are counted down to −17 eV. A shell may have gaps between its marks, so its centre is a mean and needn't be a level. Weight in a distant band can pull a mark far out, and the centre too.", "The shares of the highest filled and the lowest empty state are means over any states that are degenerate with them. Those within 0.3 eV can differ, since a flatter band nearby can outweigh that state.", "These states are calculated without spin–orbit coupling, which would split Rb 4p.", "The remaining notes are on the crystal's structure and ground state.", "The gap in r²SCAN+rVV10 is typically 20 to 30% too narrow, by our tests."], "caution": "Some of these results are doubtful; see the notes after them.", "values": {"filled_shells": {"Rb 4p": {"electrons_per_atom": 6.0, "centre_eV": -11.52, "lower_mark_eV": -11.8, "upper_mark_eV": -11.2}, "Zn 3d": {"electrons_per_atom": 10.0, "centre_eV": -7.12, "lower_mark_eV": -7.3, "upper_mark_eV": -7.0}, "Al 3p": {"electrons_per_atom": 1.9, "centre_eV": null, "lower_mark_eV": null, "upper_mark_eV": -1.2}, "As 4s": {"electrons_per_atom": 1.7, "centre_eV": -9.92, "lower_mark_eV": -11.5, "upper_mark_eV": -4.2}, "As 4p": {"electrons_per_atom": 4.2, "centre_eV": -2.03, "lower_mark_eV": -4.6, "upper_mark_eV": -0.5}}, "shares_within_0.3_eV_of_the_valence_band_top_percent": {"As 4p": 93, "Al 3p": 3, "the rest": 3}, "shares_within_0.3_eV_of_the_conduction_band_bottom_percent": {"Al 3p": 12, "As 4p": 7, "As 4s": 3, "the rest": 77}, "shares_of_the_highest_filled_state_percent": {"As 4p": 95, "Al 3p": 3, "the rest": 2}, "shares_of_the_lowest_empty_state_percent": {"As 4p": 4, "the rest": 96}}, "structure": {"cell": {"a": 6.069, "b": 14.369, "c": 6.093}, "sites": [["Rb", "4g", 0, 0.25, 0.2371], ["Zn", "4c", 0, 0, 0], ["Al", "4b", 0.25, 0, 0.5], ["As", "8m", 0, 0.1052, 0.7134]], "relaxed_in": "r²SCAN+rVV10", "starting_structure": "a calculated one from the Alexandria database"}, "ground_state": {"method": "r²SCAN+rVV10", "program": "our DFT code", "energy_above_hull_meV_per_atom": 46, "magnetic_order": "none"}, "notes_on_the_results": {"notes": ["Part of Al 3p lies far down, among the s bands, which pull its lower mark down to −10.8 eV, and can pull its centre too, which comes out at −4.91 eV, so neither is given as a value.", "The highest energy at which Rb 4p holds most of the states is −11.17 eV, with no empty range between that and the next filled states.", "The rest of the states lies in shells that aren't named, such as most elements' outer s, or in no orbital, as between the atoms. At the conduction-band bottom it is so large that the named shells are a poor description. Most metals' empty p shells aren't projected on, so their neighbours' counts and shares take in part of that weight."]}, "run_times": {"this_property": ["Our DFT code, r²SCAN+rVV10 single point with density of states (10 atoms, 100 k-points, 900-point k-mesh for the density of states): 29 s on 16 vCPUs (Intel Xeon)."]}}